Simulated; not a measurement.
{"film": "amorphous In–Ga–Zn oxide (In:Ga:Zn = 3:1:1)", "defect": "two H in an oxygen vacancy", "method": "Plane-wave PAW DFT in VASP 6.6.1, with the potentials In_d, Ga_d_GW, Zn, O and H, at 450 eV, in a periodic amorphous cell of about 72 metal atoms, made self-consistent at the one k-point (¼, ¼, ¼). Each run begins with a rough one in PBEsol, which in a charged cell gives a BRMIX warning, as it starts from neutral atoms. Every run is a single point at a structure that r²SCAN relaxed in our DFT code, in a cell that a learned potential had quenched. A defect's structure is a minimum from a search about one site. It needn't be the lowest there, nor its charge the stable one. The cell has one defect for about 100 O, and a uniform background cancels any charge. Its O are matched to the perfect film's by the least movement, which also names any vacant site, and a distance from the defect is from the nearest of that site and its H. r²SCAN and LAK are meta-GGAs, and HSE06 is a screened hybrid. A shift is a core electron's binding energy, as XPS sees it, less its element's mean in the perfect cell. An initial-state shift has no hole, and is that of the depth of r²SCAN's 1s level, for the metals too. A shift with the hole comes from the cost in total energy of taking an electron from one atom's O 1s, In 3d, Ga 2p or Zn 2p shell and out of the cell, while the valence electrons relax, without spin, and the atoms and the other core electrons are held. That cost less the 1s level's depth is set against its mean over eight O, or two atoms of that metal, drawn at random from the perfect cell, and the difference is added to the initial-state shift. A defect's cell is aligned with the perfect one on the levels of the half of the atoms that lie furthest from the defect. The atoms described are any hydroxyl's O, the nearest metal to any H on metal and, where electrons are trapped, the nearby metal or pair of metals whose spheres gain most s electrons in r²SCAN. Beside an H, those must also match the metals that hold the electrons in our DFT code. If that leaves no O or no metal, the most changed one is added, which is that within 4 Å whose 1s level the defect moves most, up or down. In, Ga and Zn count as bonded to O within 2.65, 2.35 and 2.5 Å, and to H within 2.45, 2.2 and 2.25, and H to O within 1.3.", "film's_making": "The film is modelled by 8 cubic, periodic and stoichiometric cells of 168 atoms, with no surface and no hydrogen of their own. A learned potential cooled each from a melt, at 10 K/ps from 1,900 to 700 K, at no pressure. r²SCAN relaxed the cells to zero pressure, though a cube keeps a shear stress of about 1 GPa, and aged them: it put a vacancy (neutral, and +2) or a proton at each O, or a hydride beside each metal atom, relaxed, undid that and relaxed again, and kept any form that was over 0.04 eV lower with no O–O or metal–metal bond. A wider search can still find lower ones. A sputtered or ALD film isn't made so, and its structure may differ.", "known_errors": "An initial-state shift can have the wrong sign beside a defect: in our first 450 or so defects, r²SCAN's hole added 0.4 to 1.0 eV at a hydroxyl, and took 0.3 to 1.0 eV from a metal with trapped electrons, 0.2 ± 0.1 from a hydride's metal and 0.1 ± 0.2 from an O beside a vacancy. Beside a charged defect that was alone, with no free carriers, the shifts would be roughly 0.2 eV higher for each positive charge and lower for each negative one, which can be 100% of them, and that isn't added. The few drawn atoms leave the zero of the shifts with a hole unsure by about 0.04 eV, or 8% of a shift of 0.5 eV. In five defects' cells, a cutoff of 600 eV or four k-points moved r²SCAN's shifts by at most 0.01 eV, or 2% of their mean size. Between gases, such shifts were within about 5% of those of PySCF with all electrons, though each metal had only two or three gases. No larger cell was tried, and no second code has repeated a film.", "lab_check": "Against hydroxyls' measured O 1s shifts in eight crystalline hydroxides and oxyhydroxides, r²SCAN's were 14% (0.16 eV) off on average, mostly too small, which passes our bar of 25%. LAK's and HSE06's were 12% off. In amorphous InGaZnO₄, ZnGa₂O₄ and ZnAl₂O₄, seven separations of O 1s from a metal's line, less the same in that metal's own oxide, were 92% (0.23 eV) off in r²SCAN, which misses that bar, though the sources themselves scatter by 0.1 to 0.3 eV. The shifts of metal–metal bonds in GaSe and InSe had the right sign and were 33% too small, but are too few for a test. No shift at a vacancy or a hydride was checked.", "series": "XPS shifts: pairs of H in oxygen vacancies in amorphous In–Ga–Zn oxide (In:Ga:Zn = 3:1:1)", "cell": {"name": "cell 4, site 144", "atoms_with_no_defect": "In42 Ga14 Zn14 O98", "side_Å": 13.01, "film's_density_g/cm³": 6.27}, "charge": "+2", "hydrogen_is": "one H on metal and a hydroxyl", "metals_about_the_vacant_site_in_the_perfect_film": "InZn3", "atoms_within_4_Å_of_the_defect_or_described_below,_by_their_numbers_in_this_cell,_xyz_in_Å": "the vacant site: 0.61 0.06 0.26; H 167: 0.00 0.00 0.00; H 168: 2.14 -2.68 -0.24; O 94: 3.00 -2.39 -0.59; Zn 57: -0.09 -0.83 -1.55; In 23: -0.70 0.13 1.79; O 143: 1.11 -4.18 0.73; Zn 56: 2.43 -0.10 1.60; Ga 42: 3.37 -4.19 -1.53; Ga 45: 4.20 -2.83 1.10; O 126: 2.83 -1.93 2.07; Zn 64: 3.04 -0.68 -1.57; O 79: 3.90 -4.51 0.36; O 154: -0.75 -2.14 1.37; O 92: 1.06 0.36 2.89; O 125: 3.23 0.57 0.02; O 117: 0.62 2.38 -1.23; O 102: -0.13 -2.80 -1.86; Zn 65: 2.27 2.30 -0.21; O 103: -2.03 -0.68 -1.88; In 9: 0.99 -2.97 2.43; O 75: 2.85 -3.26 -3.07; O 139: 1.46 -0.32 -2.70; O 80: -0.98 2.24 1.94; In 21: -0.75 -3.89 -0.15; O 132: 2.07 -5.52 -1.63; Ga 47: -3.33 -0.26 -0.69; Zn 68: 1.33 1.60 -2.83; In 1: 1.77 -6.16 0.32; O 97: 2.16 3.02 1.61; O 89: 5.61 -1.59 0.62; In 4: 0.85 -3.49 -3.70; O 116: -3.51 1.44 0.13; O 150: -2.47 -0.47 2.95", "atoms": [{"line": "O 1s of atom 94", "is": "a hydroxyl's O", "neighbours_(and_how_many_O_each_metal_has)": "Zn at 1.97 Å (4 O), Ga at 2.07 Å (5 O), Ga at 2.11 Å (5 O); H at 0.978 Å", "from_the_defect_Å": 0.98, "in_the_perfect_film": "Ga at 1.85 Å (4 O), Ga at 1.90 Å (5 O), Zn at 1.95 Å (4 O)", "moved_from_there_Å": 0.79, "initial-state_shift_in_r²SCAN_eV": 1.02, "of_which_the_change_from_the_perfect_film_eV": 1.24, "shift_with_the_hole_eV": {"r²SCAN": 1.79, "LAK": 1.88, "HSE06": 1.79}}, {"line": "Zn 2p of atom 57", "is": "the nearest metal to an H on metal", "neighbours": "O at 1.97, 2.00 and 2.00 Å; H at 1.76 Å; nearest metal In at 3.08 Å", "from_the_defect_Å": 1.76, "in_the_perfect_film": "O at 1.96, 2.03, 2.03 and 2.04 Å; nearest metal Zn at 3.12 Å", "moved_from_there_Å": 0.26, "initial-state_shift_in_r²SCAN_eV": 0.93, "of_which_the_change_from_the_perfect_film_eV": 0.83, "shift_with_the_hole_eV": {"r²SCAN": 0.57, "LAK": 0.57, "HSE06": 0.61}}], "other_atoms_within_4_Å": {"columns": "the atom (and its neighbours), its distance from the defect in Å, its initial-state shift in r²SCAN, and the change in that from the perfect film, in eV", "rows": ["In 23 (4 O and 1 H, was 5 O) 1.93 0.91 0.47", "O 143 (In3) 2.06 -0.18 0.24", "Zn 56 (4 O, was 5 O) 2.27 0.50 0.46", "Ga 42 (5 O) 2.34 -0.34 0.28", "Ga 45 (5 O, was 4 O) 2.46 0.17 0.05", "O 126 (In2GaZn) 2.53 0.34 -0.06", "Zn 64 (4 O) 2.56 0.34 0.37", "O 79 (InGa2, was In2Ga2) 2.61 0.01 0.09", "O 154 (In4) 2.65 0.52 0.16", "O 92 (In2Zn2) 2.68 0.25 0.45", "O 125 (InZn3) 2.69 0.39 0.57", "O 117 (GaZn2) 2.75 0.10 0.31", "O 102 (In3Zn) 2.78 0.03 0.06", "Zn 65 (4 O) 2.83 0.19 0.05", "O 103 (InGaZn) 2.85 0.36 0.14", "In 9 (5 O) 2.92 0.25 0.08", "O 75 (In2Ga) 2.97 -0.54 0.02", "O 139 (Zn4) 3.09 0.81 0.44", "O 80 (In4) 3.12 0.20 0.03", "In 21 (6 O) 3.13 -0.20 0.03", "O 132 (InGaZn) 3.16 -0.46 0.10", "Ga 47 (4 O) 3.41 0.08 -0.04", "Zn 68 (3 O, was 4 O) 3.51 0.54 0.64", "In 1 (5 O, was 6 O) 3.55 -0.04 0.38", "O 97 (In2Zn2) 3.61 0.22 0.20", "O 89 (InGaZn, was In2Zn) 3.74 0.40 0.65", "In 4 (5 O) 3.78 0.14 0.05", "O 116 (In2Ga2) 3.80 0.52 -0.12", "O 150 (In3Zn) 3.87 0.54 0.04"]}, "initial-state_shifts_in_r²SCAN_of_the_cell's_96_O_other_than_a_hydroxyl's": {"mean_change_from_the_perfect_film_of_the_17_within_4_Å_eV": 0.19, "greatest_eV": {"here": 0.81, "at_the_same_sites_in_the_perfect_film": 0.81}, "number_over_+0.8_eV": {"here": 1, "at_the_same_sites_in_the_perfect_film": 1}}, "rough_addition_to_the_shifts_beside_the_defect_if_it_were_alone,_with_no_background_or_free_carriers,_as_a_point_charge_in_the_film's_calculated_static_permittivity_eV": 0.38, "mean_seconds_for_one_hole_on_16_vCPUs,_with_the_last_two_starting_from_r²SCAN's_orbitals": {"the start in PBEsol": 218, "r²SCAN": 375, "LAK": 478, "HSE06": 2296}, "run_times": ["r²SCAN ground state, with core levels and field gradients, in VASP, 2 runs (168 to 169 atoms): 716 to 842 s each on 16 vCPUs (AMD EPYC, Intel Xeon).", "single points with a core hole in r²SCAN, then LAK, then HSE06, in VASP, 2 runs (169 atoms): 2,454 to 4,283 s each on 16 vCPUs (AMD EPYC, Intel Xeon).", "LAK ground state, with core levels and field gradients, in VASP (169 atoms): 1,112 s on 16 vCPUs (AMD EPYC).", "HSE06 ground state, with core levels and field gradients, in VASP (169 atoms): 3,787 s on 16 vCPUs (AMD EPYC)."]}